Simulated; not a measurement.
{"material": "Fm-3m Pt(110) on Pm-3m FeCo(110)", "family": "joints between two conductors", "design": {"substrate": "FeCo", "film": "Pt", "fit": 1}, "method": "One abrupt interface between two stoichiometric slabs in vacuum, at 0 K, with the film strained to the substrate. Indices are on the axes of each space group's standard setting. Each crystal was relaxed beforehand in r²SCAN+rVV10 in VASP. The learned potential PET-MAD ranked its faces and endings, and with D3 chose the arrangement, and but for magnetic metals and some other magnets set the film's thinning and inner displacements and each slab's far face, which DFT holds as they are. r²SCAN+rVV10 in our DFT code (PAW, 480 eV, dipole correction) relaxed up to 6 Å on each side of the interface, and the same atoms of each slab alone, for up to three pairs of endings. The values are those of the pair with the highest work of separation less the cost of its two cuts, which is the potential's less what the bare slabs gain in DFT.", "check_against_measurements": {"summary": "The works were compared with published values for 30 pairs. The 6 pairs of solid elements, whose values rest on estimated surface energies, were 0.27 J/m² off (root mean square), but the 24 of a metal on a carbide, nitride or boride, mostly measured as liquid drops and then raised by 28% (the median by which the solid metals' calculated surface energies exceed their liquids' measured surface tensions), were 1.3 J/m² too high on average, and their differences hardly beat predicting none (1.15 against 1.26 J/m²). The work functions of 41 faces, nearly all of elements, were 0.31 eV off, and 0.11 eV too low on average. Works between other compounds, and the distance, are unchecked. About a fifth of the library was added after this comparison: most of its magnets, ordered alloys and semimetals, every crystal of over 24 atoms, and those with Pr, Nd or a noble gas.", "properties": {"work of separation": {"bar": "missed, with an error in a change of 1.18 J/m², against a bar of 0.45 and 1.44 for predicting no change", "least_change_taken_as_resolved": "1.45 J/m²"}, "contact potential": {"bar": "missed, with an error in a change of 0.41 eV, against a bar of 0.30 and 0.82 for predicting no change", "least_change_taken_as_resolved": "0.45 eV"}}}, "warnings": ["Nothing tests how far the two crystals would react in time, or whether this interface could be grown. Other faces, endings or oxygen contents can give very different values."], "substrate": {"formula": "FeCo", "space_group": "Pm-3m", "lattice_lengths_A": [2.828, 2.828, 2.828], "face": "(110)", "cells_in_the_ending": 1, "outer_planes_before_relaxing": "FeCo, FeCo at 2.0 Å", "on_the_relaxed_bare_face": "each element's outermost atom lies at a depth of 0.0 Å for Fe and 0.1 Å for Co", "bare_work_function_eV": 5.01}, "film": {"formula": "Pt", "space_group": "Fm-3m", "lattice_lengths_A": [3.935, 3.935, 3.935], "face": "(110)", "cells_in_the_ending": 1, "outer_planes_before_relaxing": "Pt, Pt at 1.4 Å, Pt at 2.8 Å", "note": "The lattice lengths are the unstrained crystal's, and the bare levels the strained film's.", "bare_work_function_eV": 5.41}, "fit": "1 cell of Pt(110) on 1 of FeCo(110), with [1-10] along [001], in 11.3 Å² and 21 atoms; the film is strained by +1.6% and +1.6% in the plane and −1.6% along its normal", "values": {"work_of_separation_J_per_m2": 4.94, "shortest_distance_across_A": 2.48, "contact_potential_eV": 0.4}, "standard_errors": {}, "definitions": {"work_of_separation_J_per_m2": "The energy to part the interface into two relaxed slabs, with the film still strained.", "shortest_distance_across_A": "The shortest distance between an atom of the substrate and one of the film.", "contact_potential_eV": "The film's work function less the substrate's, on the bare faces that join."}, "search": ["the learned potential PET-MAD, with D3's dispersion, relaxed 32 placings, and has a work of separation of 5.14 J/m² for this one", "FeCo ends, before relaxing and in one cell of its face, in FeCo, FeCo at 2.0 Å", "the potential has no spin, and was given Cr in place of Fe and Ni in place of Co", "in the search, ferromagnetic FeCo kept its bulk's structure throughout"], "other_endings": [], "bonding": "shortest distance across 2.48 Å (Pt–Fe, the film's atom first); contacts within 1.17 times their covalent radii and 0.7 Å of both atoms' shortest: Pt–Fe 17.7 per nm² at 2.48 Å, Pt–Co 17.7 per nm² at 2.78–2.79 Å", "structure": {"cell_A": [[2.828, 0.0, 0.0], [0.0, 3.999, 0.0], [0.0, 0.0, 35.84]], "symbols": "Fe Co Fe Co Fe Co Fe Co Fe Co Fe Co Pt Pt Pt Pt Pt Pt Pt Pt Pt", "substrate_atoms": 12, "positions_from_the_learned_potential_A": [[0.0, 2.0, 6.55], [1.41, 0.0, 6.55], [0.0, 0.0, 8.55], [1.41, 2.0, 8.55], [0.0, 2.0, 10.55], [1.41, 0.0, 10.55], [0.0, 0.0, 12.55], [1.41, 2.0, 12.55], [0.0, 2.0, 14.55], [1.41, 0.0, 14.55], [0.0, 0.0, 16.55], [1.41, 2.0, 16.55], [1.42, 0.04, 29.29], [0.01, 2.04, 28.17], [1.41, 0.04, 26.67], [2.83, 2.04, 25.32], [1.41, 0.04, 23.98], [2.83, 2.03, 22.6], [1.42, 0.02, 21.24], [0.0, 2.02, 19.84], [1.41, 0.02, 18.51]], "relaxed_positions_A": [[0.0, 2.0, 6.55], [1.41, 0.0, 6.55], [0.0, 0.0, 8.55], [1.41, 2.0, 8.55], [0.0, 2.0, 10.55], [1.41, 0.0, 10.55], [-0.0, 0.0, 12.54], [1.41, 2.0, 12.56], [-0.0, 2.0, 14.59], [1.41, 0.0, 14.52], [-0.0, 0.0, 16.47], [1.41, 2.0, 16.57], [1.43, 0.02, 29.24], [0.01, 2.02, 28.12], [1.42, 0.02, 26.61], [2.83, 2.02, 25.27], [1.41, 0.01, 23.93], [2.83, 2.01, 22.55], [1.41, 0.01, 21.2], [-0.0, 2.01, 19.8], [1.41, 0.01, 18.5]], "largest_force_eV_per_A": 0.016}, "run_times": ["structure search with the learned potential PET-MAD and D3 (21 atoms): 59 s on 16 vCPUs (AMD EPYC).", "r²SCAN+rVV10 relaxation of a slab in our DFT code, 3 runs (9 to 21 atoms): 18 to 172 s each on 16 vCPUs (AMD EPYC).", "r²SCAN+rVV10 single point of a slab in our DFT code, 3 runs (9 to 21 atoms): 8 to 124 s each on 16 vCPUs (AMD EPYC)."]}